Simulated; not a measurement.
{"formula": "CsTlTiF6", "space_group": "P312", "property": "Bader charges", "method": {"name": "r²SCAN, with Bader's analysis of the density", "program": "our DFT code", "known_error": "In our tests on over 100 crystals, our DFT code's and VASP's mean charges of an element differed by 0.01 e in the median, and by about 0.3 e at most, in perchlorates, where our DFT code's match a calculation with all the electrons."}, "notes": ["A Bader charge is not an oxidation state: in a salt it's usually smaller, and in an alloy it also counts how the atoms share the space.", "Our own script averages the atoms' charges, and gives any maximum of the density on a bond between two like atoms of a non-metal or metalloid to those atoms.", "The values leave out spin–orbit coupling.", "The remaining notes are on the crystal's structure and ground state.", "The gap of a halide in r²SCAN is typically 25 to 35% too narrow, by our tests."], "structure": {"cell": {"a": 6.453, "c": 5.572}, "sites": [["Cs", "1a", 0, 0, 0], ["Tl", "1d", "1/3", "2/3", 0.5], ["Ti", "1f", "2/3", "1/3", 0.5], ["F", "6l", 0.4271, 0.0942, 0.692]], "relaxed_in": "r²SCAN", "starting_structure": "a calculated one from the Alexandria database"}, "values": {"mean_charges_e": {"Cs": 0.95, "Tl": 0.9, "Ti": 2.54, "F": -0.73}, "mean_basin_volumes_Å3": {"Cs": 38.9, "Tl": 32.1, "Ti": 6.5, "F": 17.2}}, "ground_state": {"method": "r²SCAN", "program": "our DFT code", "energy_above_hull_meV_per_atom": 52, "magnetic_order": "none"}, "notes_on_the_results": {"notes": ["The basins leave out 10% of the cell, where the density is under 0.001 electrons per bohr³."]}, "run_times": {"this_property": ["Our DFT code, r²SCAN single point with Bader charges (9 atoms, 252 k-points): 10 s on 4 vCPUs (AMD EPYC)."]}}